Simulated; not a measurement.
{"formula": "Rb2NaCoF6", "space_group": "Immm", "property": "Bader charges", "method": {"name": "r²SCAN+U (U = 2.3 eV on Co), with Bader's analysis of the density", "program": "our DFT code", "known_error": "In our tests on over 100 crystals, our DFT code's and VASP's mean charges of an element differed by 0.01 e in the median, and by about 0.3 e at most, in perchlorates, where our DFT code's match a calculation with all the electrons."}, "notes": ["A Bader charge is not an oxidation state: in a salt it's usually smaller, and in an alloy it also counts how the atoms share the space.", "Our own script averages the atoms' charges, and gives any maximum of the density on a bond between two like atoms of a non-metal or metalloid to those atoms.", "The remaining notes are on the crystal's structure and ground state.", "In our tests on five chlorides and bromides, the gap in r²SCAN with a U was up to 1.5 eV too narrow. We have tested no fluoride, whose gap may be several eV too narrow.", "r²SCAN+U can choose the wrong magnetic order, or give one to a crystal that really has none.", "With a U, an order of the d orbitals can distort a crystal far more than it really does."], "values": {"mean_charges_e": {"Rb": 0.91, "Na": 0.91, "Co": 1.98, "F": -0.78}, "mean_basin_volumes_Å3": {"Rb": 23.2, "Na": 7.8, "Co": 7.1, "F": 14.5}}, "structure": {"cell": {"a": 5.897, "b": 5.955, "c": 8.448}, "sites": [["Rb", "4i", 0, 0, 0.2508], ["Na", "2b", 0, 0.5, 0.5], ["Co", "2d", 0.5, 0, 0.5], ["F", "4j", 0.5, 0, 0.269], ["F", "8n", 0.2262, 0.2697, 0]], "relaxed_in": "r²SCAN+U (U = 2.3 eV on Co)", "starting_structure": "a calculated one from the Materials Project"}, "ground_state": {"method": "r²SCAN+U", "program": "our DFT code", "energy_above_hull_meV_per_atom": 0, "magnetic_order": "antiferromagnetic"}, "notes_on_the_results": {"notes": ["The remaining notes are on the crystal's structure and ground state.", "The crystal's structure is within 0.1 Å of space group Fm-3m.", "The crystal's relaxation began in space group Fm-3m with 10 atoms in the primitive cell, and didn't keep that symmetry."]}, "run_times": {"this_property": ["Our DFT code, r²SCAN+U single point with Bader charges (20 atoms, 150 k-points, spin-polarised): 25 s on 16 vCPUs (AMD EPYC)."]}}